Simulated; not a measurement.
{"formula": "La2MgCo9", "space_group": "R3m", "property": "plasma frequency and Fermi velocity", "method": {"name": "r²SCAN", "program": "The DFT code and BoltzTraP2 26.3.1", "known_error": "In our tests on 28 metals, its plasma frequencies missed the measured ones by 13% in the median and were mostly too high, most of all in the magnets Fe and FeSn, at 1.7 and 2.6 times the measured."}, "notes": ["BoltzTraP2 interpolated the bands from 826 irreducible k-points. The sums over the Fermi surface are at 300 K, without spin–orbit coupling. The plasma frequency is Drude's, unscreened. All electrons are taken to have one mean free path λ, which isn't calculated. Correlations that make electrons heavier are left out.", "These are the figures of the magnetic order that is given, and can change much with that order.", "The remaining notes are on the crystal's structure and ground state.", "r²SCAN puts the magnetic metals Cr, Fe and Co too low in energy beside many of their compounds, so one that has been made can seem unstable, most of all where that element is among its competing phases.", "r²SCAN can give a metal moments that are too large, or that the real one lacks, and can choose the wrong order."], "structure": {"cell": {"a": 5.138, "c": 23.593}, "sites": [["La", "3a", 0, 0, 0], ["La", "3a", 0, 0, 0.1466], ["Mg", "3a", 0, 0, 0.2864], ["Co", "3a", 0, 0, 0.4721], ["Co", "3a", 0, 0, 0.6448], ["Co", "3a", 0, 0, 0.8149], ["Co", "9b", 0.1623, 0.8377, 0.5593], ["Co", "9b", 0.1703, 0.8297, 0.3955]], "relaxed_in": "r²SCAN", "starting_structure": "a guess, made by putting other elements into another crystal's structure, and relaxing or resizing it with learned potentials"}, "values": {"plasma_frequency_eV": 2.37, "rms_fermi_velocity_1e5_m_per_s": 1.83, "resistivity_times_mean_free_path_1e-16_ohm_m2": 21.2, "lowest_plasma_frequency_eV": 2.25, "highest_plasma_frequency_eV": 2.42, "resistivity_times_mean_free_path_along_best_axis_1e-16_ohm_m2": 19.5, "resistivity_times_mean_free_path_along_worst_axis_1e-16_ohm_m2": 25.5, "spin_polarisation_of_current_percent": 44}, "ground_state": {"method": "r²SCAN", "program": "dft", "energy_above_hull_meV_per_atom": 100, "magnetic_order": "ferromagnetic"}, "notes_on_the_results": {"notes": ["The plasma frequency is 2.42 eV in the ab plane and 2.25 along c, with a root mean square of 2.37.", "The resistivity times λ is 19.5 × 10⁻¹⁶ Ω m² in the ab plane and 25.5 along c, with a harmonic mean of 21.2.", "The mean plasma frequency is 2.01 eV for the majority spin and 1.25 eV for the minority spin, which add in squares. In these sums the two spins have 0.17 and 0.79 states per eV and atom, with root-mean-square velocities of 3.68 and 1.07 × 10⁵ m/s. With one relaxation time, the current's spin polarisation is 44%, in favour of the majority spin."]}, "run_times": {"this_property": ["r²SCAN single point with band energies, 10 runs (12 atoms, 784 k-points, spin-polarised): from 36 s (bands at 58 k-points) to 85 s (bands at 320 k-points) on 16 vCPUs, summing to 10 min.", "BoltzTraP2, band interpolation and Boltzmann transport, 4 runs (12 atoms, 22 bands): from 6 s (58 irreducible k-points) to 11 s (826 irreducible k-points) on 4 vCPUs (AMD EPYC), summing to 30 s.", "Together these used 2.8 vCPU-hours."]}}